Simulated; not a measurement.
{"formula": "SrSc2Zn9", "space_group": "R-3m", "property": "Bader charges", "method": {"name": "r²SCAN, with Bader's analysis of the density", "program": "our DFT code", "known_error": "In our tests on over 100 crystals, our DFT code's and VASP's mean charges of an element differed by 0.01 e in the median, and by about 0.3 e at most, in perchlorates, where our DFT code's match a calculation with all the electrons."}, "notes": ["Sites are numbered by element in the order of the structure's list, and are given only where an element's atoms differ by 0.05 e or more.", "A Bader charge is not an oxidation state: in a salt it's usually smaller, and in an alloy it also counts how the atoms share the space.", "Our own script averages the atoms' charges, and gives any maximum of the density on a bond between two like atoms of a non-metal or metalloid to those atoms.", "Electrons between the atoms, as in an electride, count as an atom's unless the density has a maximum there."], "values": {"mean_charges_e": {"Sr": 1.29, "Sc": 1.47, "Zn": -0.47}, "charges_of_unlike_sites_e": {"Zn1": -0.5, "Zn2": -0.26, "Zn3": -0.54}, "mean_basin_volumes_Å3": {"Sr": 17.9, "Sc": 12.8, "Zn": 18.2}}, "structure": {"cell": {"a": 5.349, "c": 25.089}, "sites": [["Sr", "3a", 0, 0, 0], ["Sc", "6c", 0, 0, 0.1464], ["Zn", "3b", 0, 0, 0.5], ["Zn", "6c", 0, 0, 0.3354], ["Zn", "18h", 0.1625, 0.8375, 0.2474]], "relaxed_in": "r²SCAN", "starting_structure": "a calculated one from the Alexandria database"}, "ground_state": {"method": "r²SCAN", "program": "our DFT code", "energy_above_hull_meV_per_atom": 28, "magnetic_order": "none"}, "run_times": {"this_property": ["Our DFT code, r²SCAN single point with Bader charges (12 atoms, 512 k-points): 35 s on 4 vCPUs (AMD EPYC)."]}}